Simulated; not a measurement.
{"material": "amorphous In₆₄Zn₃₆ oxide", "nominal_atomic_percent": {"In": 27.59, "O": 56.9, "Zn": 15.52}, "how_its_cells_were_made": "The learned potential PET-MAD-S 1.6 cooled 6 melts of about 101 atoms (starting temperature 3200 to 3600 K) at 70 to 80 K/ps, with its pressure corrected to DFT's, to 45% of their starting temperature, and then to 300 K in a few ps. VASP, in r²SCAN+rVV10 without spin, then relaxed each glass's atoms and volume at 0 K. Springs kept the hot anions from pairing. So fast a quench leaves more disorder than a real glass has, and the composition may really crystallise or unmix.", "cell": "Number 3 of 6. One cell's values scatter about the glass's.", "atoms_in_the_cell": {"In": 28, "O": 58, "Zn": 16}, "structure": {"method": "A learned potential's quench, last relaxed in r²SCAN+rVV10 by our DFT code.", "cubic_cell_side_angstrom": 10.918, "positions_angstrom": {"In": [[5.67, 8.1, 7.14], [0.69, 5.65, 8.79], [5.03, 2.03, 7.1], [7.16, 10.83, 1.84], [2.98, 10.18, 7.26], [5.19, 10.37, 4.94], [2.18, 2.54, 8.68], [4.61, 2.6, 0.91], [4.85, 10.85, 9.78], [6.25, 5.81, 0.38], [2.5, 1.67, 4.18], [8.02, 0.04, 7.86], [5.13, 4.91, 8.42], [0.38, 3.41, 0.46], [8.53, 7.16, 8.32], [10.66, 6.72, 5.55], [9.38, 3.44, 8.1], [4.14, 9.86, 1.88], [9.72, 9.03, 1.85], [1.14, 8.29, 10.81], [2.97, 7.23, 3.09], [0.14, 3.63, 5.42], [1.69, 0.69, 1.12], [3.09, 5.2, 5.98], [6.62, 7.67, 3.82], [9.97, 0.57, 10.35], [0.12, 9.05, 7.76], [8.14, 2.95, 1.58]], "O": [[7.72, 6.21, 4.88], [8.95, 0.29, 6.02], [10.37, 5.25, 4.17], [7.52, 4.2, 10.86], [10.5, 7.51, 9.1], [1.89, 9.16, 8.84], [6.57, 1.7, 0.77], [2.02, 5.64, 1.95], [7.92, 9.1, 2.97], [6.2, 0.82, 8.46], [0.35, 1.66, 4.58], [6.98, 3.68, 3.29], [2.13, 3.74, 4.74], [2.74, 8.43, 1.31], [1.24, 7.65, 4.25], [4.72, 6.23, 10.01], [4.05, 5.7, 4.16], [4.72, 8.42, 3.32], [8.56, 10.13, 0.38], [6.55, 3.63, 7.49], [8.2, 1.31, 3.17], [9.65, 4.59, 1.74], [4.09, 8.99, 6.0], [7.46, 9.02, 8.44], [10.52, 7.26, 1.16], [10.33, 10.02, 3.58], [0.41, 2.61, 7.38], [5.45, 0.2, 3.03], [10.06, 10.71, 8.43], [2.07, 6.68, 9.97], [6.85, 6.23, 2.31], [1.72, 2.65, 1.91], [7.86, 7.0, 10.43], [1.96, 4.14, 9.98], [0.33, 10.08, 0.62], [4.58, 4.68, 1.35], [0.94, 1.61, 10.22], [3.66, 0.85, 5.72], [9.94, 1.81, 1.21], [1.12, 5.57, 6.71], [10.21, 4.49, 9.87], [6.26, 1.36, 5.49], [5.79, 9.72, 0.44], [1.12, 10.19, 6.21], [4.01, 6.47, 7.36], [6.7, 6.37, 7.63], [3.71, 0.64, 0.53], [6.8, 9.06, 5.5], [9.41, 5.46, 7.41], [3.62, 3.62, 7.33], [4.9, 3.1, 9.79], [8.99, 3.32, 5.94], [9.64, 8.27, 6.36], [3.47, 0.94, 8.43], [8.59, 1.87, 9.18], [4.14, 2.63, 3.06], [4.57, 9.13, 8.66], [2.34, 10.77, 3.05]], "Zn": [[8.43, 5.16, 3.43], [3.48, 7.57, 9.0], [7.26, 8.86, 10.41], [2.81, 4.15, 2.88], [10.14, 1.03, 3.13], [6.81, 2.6, 9.7], [5.5, 4.93, 3.14], [8.76, 9.57, 4.93], [10.82, 0.83, 6.45], [8.12, 1.83, 5.1], [1.19, 9.62, 4.28], [5.87, 2.1, 3.73], [7.58, 4.98, 6.36], [3.11, 5.41, 0.15], [9.17, 5.72, 0.17], [0.18, 5.9, 2.46]]}}, "density": {"method": "The volume that VASP's r²SCAN+rVV10 gave after the learned potential's quench.", "known_error": "It was 4% from the measured density (root mean square) in 45 oxide glasses and dense films.", "g_per_cm3": 6.62}, "thermal_conductivity": {"method": "Calculated by the harmonic theory of Allen and Feldman, in r²SCAN+rVV10 without spin, by our plane-wave PAW DFT code. That relaxed the cell's atoms again at its volume, to 0.003 eV/Å, and found its force constants by perturbation theory, at 500 eV and Γ. They were interpolated to 4×4×4 wavevectors, with the long-ranged forces of the Born charges. A mode's diffusivity sums its couplings to the others by the heat flux, and we gave that sum's delta function a Gaussian's standard deviation of 0.94 meV, which is four spacings of the lower half of the modes. The modes have Bose–Einstein statistics, and the structure is frozen at every temperature. Anharmonicity, the long free paths of sound waves, any electrons' heat and a film's interfaces are left out.", "known_error": "It usually reads low, and it failed its check on films. For about 55 bulk oxide glasses at room temperature, it gave a median 0.8 of the measured value, and 0.65 to 1.1 for eight in ten. About a quarter of those were measured as diffusivities, which we multiplied by our own heat capacities. For 19 oxide and nitride films the median was 0.8 too, but that range was 0.5 to 1.6, and it predicted the changes between one laboratory's films no better than assuming none. In–Zn and In–Ga–Zn oxides read 0.45 to 0.75, and no oxide of Hf or Zr could be checked. Other temperatures are nearly unchecked, and the cold values can be much lower still, as Si₃N₄'s was at 100 K.", "at_300_k_w_per_m_k": 0.873, "along_x_y_and_z_at_300_k_w_per_m_k": [0.9, 0.881, 0.838], "by_temperature_w_per_m_k": {"100 K": 0.494, "150 K": 0.648, "200 K": 0.754, "250 K": 0.825, "300 K": 0.873, "400 K": 0.93, "500 K": 0.96, "600 K": 0.978}}, "dielectric_response": {"method": "Perturbation theory in r²SCAN+rVV10 by our DFT code, on a shifted 2×2×2 mesh, with the ions' part from the harmonic modes at Γ. One soft mode can dominate that part in a cell.", "known_error": "These weren't themselves checked against measurements. In 356 oxide cells both constants were a median 2% above those of a method in VASP, whose static constant erred by about 25% against measured oxides. That one was 1.6 to 1.8 times too high for five of nine films with much La or Zr, and only 0.4 to 0.6 of the four highest measured constants, those of Nb₂O₅, SrTa₂O₆, LaLuO₃ and a bismuth borate.", "electronic_dielectric_constant": 4.58, "static_dielectric_constant": 16.5, "mean_born_charges_e": {"In": 3.21, "O": -2.16, "Zn": 2.19}}, "run_times": ["r²SCAN+rVV10 relaxation, perturbation theory with a field and Allen–Feldman sums in our DFT code (102 atoms): 664 s on 16 vCPUs (AMD EPYC)."]}